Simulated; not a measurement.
{"formula": "C7H12N4O3S", "space_group": "P2_1", "property": "electric field gradients and quadrupole couplings", "method": {"name": "r²SCAN+rVV10", "program": "dft", "known_error": "In our tests on 74 crystals, 83 quadrupole couplings of various elements lay typically 10% from the measured ones, and within 25% four times in five, though small ones can be far off."}, "notes": ["The gradients are for atoms at rest. Vzz is the tensor's principal value of largest size. A coupling is the size of eQVzz/h, for the isotope's tabulated quadrupole moment Q (Stone, IAEA, INDC(NDS)-0833, 2021). A site's number counts its element's sites in the structure's order.", "Our tests had no ²H, and no ¹⁴N in a molecule. Where water or a CH₃, NH₃ or NH₄ group turns, a measured coupling is an average, and can be far smaller.", "The remaining notes are on the crystal's structure and ground state.", "In a crystal of molecules, the gap in r²SCAN+rVV10 was typically 35 to 45% narrower than by G₀W₀ in our tests."], "caution": "Some of these results are doubtful; see the notes after them.", "structure": {"cell": {"a": 5.477, "b": 7.229, "c": 12.252, "beta": 93.09}, "sites": [["C", "2a", 0.0452, 0, 0.1341], ["C", "2a", 0.0505, 0.3187, 0.406], ["C", "2a", 0.0609, 0.2999, 0.5185], ["C", "2a", 0.2412, 0.253, 0.3459], ["C", "2a", 0.2616, 0.2125, 0.5728], ["C", "2a", 0.4397, 0.1617, 0.3985], ["C", "2a", 0.4489, 0.1415, 0.5105], ["H", "2a", 0.0736, 0.2449, 0.913], ["H", "2a", 0.0866, 0.8537, 0.435], ["H", "2a", 0.1034, 0.8866, 0.6359], ["H", "2a", 0.1206, 0.2092, 0.723], ["H", "2a", 0.2162, 0.694, 0.837], ["H", "2a", 0.2462, 0.779, 0.0887], ["H", "2a", 0.3217, 0.469, 0.8541], ["H", "2a", 0.3898, 0.0995, 0.7171], ["H", "2a", 0.3965, 0.155, 1.0115], ["H", "2a", 0.3973, 0.5709, 0.4486], ["H", "2a", 0.4134, 0.6073, 0.6481], ["H", "2a", 0.4546, 0.0695, 0.8996], ["O", "2a", 0.0381, 0.4171, 0.1755], ["O", "2a", 0.4315, 0.1877, 0.9361], ["O", "2a", 0.4864, 0.3786, 0.1878], ["N", "2a", 0.0759, 0.8245, 0.1051], ["N", "2a", 0.1791, 0.5576, 0.8449], ["N", "2a", 0.2472, 0.1068, 0.1419], ["N", "2a", 0.2786, 0.1992, 0.6844], ["S", "2a", 0.2455, 0.2995, 0.2058]], "relaxed_in": "r²SCAN+rVV10", "starting_structure": "a measured one from the Crystallography Open Database"}, "values": {"sites": {"C1": {"Vzz_1e21_V_per_m2": 2.83, "asymmetry": 0.14}, "C2": {"Vzz_1e21_V_per_m2": 3.27, "asymmetry": 0.2}, "C3": {"Vzz_1e21_V_per_m2": 1.74, "asymmetry": 0.27}, "C4": {"Vzz_1e21_V_per_m2": -1.67, "asymmetry": 0.74}, "C5": {"Vzz_1e21_V_per_m2": 3.03, "asymmetry": 0.94}, "C6": {"Vzz_1e21_V_per_m2": 3.14, "asymmetry": 0.18}, "C7": {"Vzz_1e21_V_per_m2": 1.95, "asymmetry": 0.27}, "H1": {"Vzz_1e21_V_per_m2": 3.3, "asymmetry": 0.17, "isotope": "2H", "quadrupole_coupling_size_MHz": 0.228, "highest_NQR_line_MHz": 0.18}, "H2": {"Vzz_1e21_V_per_m2": 2.85, "asymmetry": 0.09, "isotope": "2H", "quadrupole_coupling_size_MHz": 0.197, "highest_NQR_line_MHz": 0.152}, "H3": {"Vzz_1e21_V_per_m2": 2.87, "asymmetry": 0.05, "isotope": "2H", "quadrupole_coupling_size_MHz": 0.199, "highest_NQR_line_MHz": 0.151}, "H4": {"Vzz_1e21_V_per_m2": 3.67, "asymmetry": 0.17, "isotope": "2H", "quadrupole_coupling_size_MHz": 0.254, "highest_NQR_line_MHz": 0.201}, "H5": {"Vzz_1e21_V_per_m2": 3.38, "asymmetry": 0.16, "isotope": "2H", "quadrupole_coupling_size_MHz": 0.234, "highest_NQR_line_MHz": 0.185}, "H6": {"Vzz_1e21_V_per_m2": 3.11, "asymmetry": 0.18, "isotope": "2H", "quadrupole_coupling_size_MHz": 0.215, "highest_NQR_line_MHz": 0.171}, "H7": {"Vzz_1e21_V_per_m2": 3.52, "asymmetry": 0.16, "isotope": "2H", "quadrupole_coupling_size_MHz": 0.243, "highest_NQR_line_MHz": 0.192}, "H8": {"Vzz_1e21_V_per_m2": 3.49, "asymmetry": 0.18, "isotope": "2H", "quadrupole_coupling_size_MHz": 0.241, "highest_NQR_line_MHz": 0.191}, "H9": {"Vzz_1e21_V_per_m2": 3.42, "asymmetry": 0.12, "isotope": "2H", "quadrupole_coupling_size_MHz": 0.237, "highest_NQR_line_MHz": 0.184}, "H10": {"Vzz_1e21_V_per_m2": 2.85, "asymmetry": 0.08, "isotope": "2H", "quadrupole_coupling_size_MHz": 0.197, "highest_NQR_line_MHz": 0.152}, "H11": {"Vzz_1e21_V_per_m2": 2.83, "asymmetry": 0.06, "isotope": "2H", "quadrupole_coupling_size_MHz": 0.195, "highest_NQR_line_MHz": 0.15}, "H12": {"Vzz_1e21_V_per_m2": 3.62, "asymmetry": 0.12, "isotope": "2H", "quadrupole_coupling_size_MHz": 0.25, "highest_NQR_line_MHz": 0.195}, "O1": {"Vzz_1e21_V_per_m2": 11.8, "asymmetry": 0.12, "isotope": "17O", "quadrupole_coupling_size_MHz": 7.33, "highest_NQR_line_MHz": 2.19}, "O2": {"Vzz_1e21_V_per_m2": -12.8, "asymmetry": 0.83, "isotope": "17O", "quadrupole_coupling_size_MHz": 7.93, "highest_NQR_line_MHz": 2.16}, "O3": {"Vzz_1e21_V_per_m2": 12.8, "asymmetry": 0.12, "isotope": "17O", "quadrupole_coupling_size_MHz": 7.93, "highest_NQR_line_MHz": 2.37}, "N1": {"Vzz_1e21_V_per_m2": -7.08, "asymmetry": 0.41, "Vzz_axis": "at 87° to the line to its nearest atom, an H", "isotope": "14N", "quadrupole_coupling_size_MHz": 3.5, "highest_NQR_line_MHz": 2.98}, "N2": {"Vzz_1e21_V_per_m2": -7.58, "asymmetry": 0.37, "Vzz_axis": "at 86° to the line to its nearest atom, an H", "isotope": "14N", "quadrupole_coupling_size_MHz": 3.75, "highest_NQR_line_MHz": 3.15}, "N3": {"Vzz_1e21_V_per_m2": 7.74, "asymmetry": 0.42, "Vzz_axis": "at 35° to its shortest bond (to C)", "isotope": "14N", "quadrupole_coupling_size_MHz": 3.82, "highest_NQR_line_MHz": 3.27}, "N4": {"Vzz_1e21_V_per_m2": -8.54, "asymmetry": 0.21, "Vzz_axis": "at 76° to the line to its nearest atom, an H", "isotope": "14N", "quadrupole_coupling_size_MHz": 4.22, "highest_NQR_line_MHz": 3.39}, "S": {"Vzz_1e21_V_per_m2": -2.32, "asymmetry": 0.53, "isotope": "33S", "quadrupole_coupling_size_MHz": 3.9, "highest_NQR_line_MHz": 2.04}}}, "ground_state": {"method": "r²SCAN+rVV10", "program": "dft", "energy_above_hull_meV_per_atom": 154, "magnetic_order": "none"}, "notes_on_the_results": {"notes": ["By Löwdin's projections, N2's p orbital along the axis of Vzz holds 1.67 electrons, and the two across it 1.29 each on average; N3's p orbital along the axis of Vzz holds 1.13 electrons, and the two across it 1.55 each on average; N4's p orbital along the axis of Vzz holds 1.71 electrons, and the two across it 1.27 each on average. These counts move charge from anions to cations, so they compare only between sites with like neighbours, and to about 0.03 electron. In our tests such counts followed large changes of a gradient, but not always those of about 10%.", "Where the asymmetry is near 1, Vzz's sign and axis say little.", "The remaining notes are on the crystal's structure and ground state.", "Its volume ends 6% smaller than in the measured structure from which it began. The calculation leaves out thermal and zero-point expansion."]}, "run_times": {"this_property": ["r²SCAN+rVV10 single point with electric field gradients (54 atoms, 105 k-points): 26 s on 16 vCPUs (Intel Xeon).", "r²SCAN+rVV10 single point (54 atoms, 105 k-points): 65 s on 16 vCPUs (Intel Xeon).", "Together these used 24 vCPU-minutes."]}}